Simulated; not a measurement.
{"formula": "InGaS3", "space_group": "Cmc2_1", "property": "point defect", "of": {"defect": "interstitial S"}, "method": {"name": "HSE06 supercell at one k-point, with the atoms held where r²SCAN+rVV10 left them after a search in PBEsol, and corrected for its size", "program": "VASP 6.6.1, with our DFT code for the band gap and the permittivities, and pydefect 0.10.1 for the correction", "known_error": "This sort of defect wasn't checked systematically, but donors' levels deeper than 0.1 eV were 0.3 eV from measured ones on average, and anion vacancies' 0.5 eV."}, "notes": ["Charges from +4 to −2 were calculated, in a supercell of 50 atoms whose images lie 9.7 Å apart. There, at one mean-value k-point, away from Γ, VASP relaxed 23 defect structures with PBEsol, and then, with r²SCAN+rVV10, the best at each charge that the defect held. A relaxation stops, often at its first step in the second functional, once it is predicted to gain under 4 meV more in the first or 8 meV in the second, and that gain is counted. One that runs out of steps may have up to 50 meV left. The size correction (after Kumagai and Oba) uses a static permittivity of 6.7 to 12.6 by axis.", "Each charge's spin was chosen at a k-point that splits degenerate levels, and in PBEsol unless another came close there, so a higher one may be the true one. Only its likeliest places were calculated, so a lower one may have been missed. Only the nearest neighbours are listed, so longer bonds may be left out.", "The remaining notes are on the crystal's structure and ground state.", "The gap in r²SCAN+rVV10 is typically 20 to 30% too narrow, by our tests."], "caution": "Some of these results are doubtful; see the notes after them.", "structure": {"cell": {"a": 3.763, "b": 19.235, "c": 6.157}, "sites": [["In", "4a", 0, 0.1667, 0], ["Ga", "4a", 0, 0.3856, 0.0555], ["S", "4a", 0, 0.0646, 0.7064], ["S", "4a", 0, 0.2797, 0.2402], ["S", "4a", 0, 0.3969, 0.6948]], "relaxed_in": "r²SCAN+rVV10", "starting_structure": "a calculated one from the Materials Project"}, "values": {"host_band_gap_eV": 2.77, "stable_charges": [2, 1, 0, -2], "transition_levels": [{"charges": "+2/+1", "above_valence_band_eV": 0.69, "below_conduction_band_eV": 2.08}, {"charges": "+1/0", "above_valence_band_eV": 0.92, "below_conduction_band_eV": 1.85}, {"charges": "0/-2", "above_valence_band_eV": 2.62, "below_conduction_band_eV": 0.15}]}, "ground_state": {"method": "r²SCAN+rVV10", "program": "our DFT code", "energy_above_hull_meV_per_atom": 0, "magnetic_order": "none"}, "notes_on_the_results": {"notes": ["VASP then ran HSE06 on eight of the defect's structures and on the perfect cell, with the atoms held. Those are the states that were stable in r²SCAN or might become so, and the hybrid hasn't tested any other charge. The valence-band top is the perfect cell's highest level, moved by r²SCAN's step from its k-point to the true top, and the gap of 2.8 eV is HSE06's by our DFT code.", "As the Fermi level rises through the gap, the defect's charge goes from +2 to +1, then 0, then −2. (+2/+1) lies 0.69 eV above the valence-band top and 2.08 eV below the conduction-band bottom. (+1/0) lies 0.92 eV above the valence-band top and 1.85 eV below the conduction-band bottom. (0/−2) lies 2.62 eV above the valence-band top and 0.15 eV below the conduction-band bottom. It takes more than one electron at once (negative U), and there the charge −1 lies 0.75 eV higher.", "Counting from the valence-band top, the study from r²SCAN+rVV10's energies, in the same gap, has (+2/+1) at 0.54 eV; (+1/0) at 1.01 eV; (0/−2) at 2.50 eV.", "At a charge of −2, it has 1 Ga at 2.25 Å and 2 In at 2.51 to 2.60 Å, and 2 S atoms have moved 1.0 to 1.2 Å away from it. At a charge of 0, it has 1 S at 2.04 Å and 1 Ga at 2.22 Å, and one S atom has moved 0.9 Å away from it. At a charge of +1, with one unpaired electron and 52% of the atoms' spin on one S, it has 1 S at 1.99 Å and 1 Ga at 2.32 Å, and one S atom has moved 0.9 Å away from it. At a charge of +2, it has 2 S at 1.99 to 2.19 Å.", "At a charge of +4, HSE06 leaves a force of 0.8 eV/Å, net of any in the perfect cell, on an atom of a localised state that misses being stable by 0.01 eV, so that state might gain up to some tenths of an eV by relaxing.", "That near the conduction-band bottom, and at so high a charge, (0/−2) may not lie in the gap at all, given the error of the correction for the cell's size.", "The charge +1 is stable by only 0.12 eV, which is within this method's error, so it may not be stable at all. HSE06 often makes so wide a gap too narrow, by a few tenths of an eV or, in the widest, by over 2 eV, so levels may lie further from one edge or both than is given, and one just inside the true gap may be missed."]}, "run_times": {"this_property": ["Our DFT code, r²SCAN single point, 2 runs (10 atoms): 9 s (40 k-points) and 22 s (200 k-points) on 4 vCPUs (AMD EPYC).", "Our DFT code, r²SCAN single point with band energies, 3 runs (10 atoms): from 12 s (40 k-points, bands at 14 k-points) to 25 s (40 k-points, bands at 63 k-points) on 4 vCPUs (AMD EPYC), summing to 50 s.", "Our DFT code, HSE06 single point with band energies (10 atoms, 48 k-points, bands at 4 k-points): 66 s on 16 vCPUs (AMD EPYC).", "Our DFT code, r²SCAN DFPT Γ-point phonons, permittivity and Born charges with their ground state (10 atoms, 60 k-points, further k-points of its own for the field's response): 38 s on 16 vCPUs (AMD EPYC).", "pydefect, finite-size charge corrections, 38 runs: 2 to 6 s each on 4 vCPUs (AMD EPYC), summing to 93 s.", "Its runs, timed or not, include those on the perfect crystal, and the semilocal search for the defect's structures."]}}